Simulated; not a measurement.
{"material": "amorphous Ti₀.₉Si₀.₁O₂ on monolayer WSe₂", "family": "amorphous insulators on monolayer channels", "design": {"channel": "WSe2", "host": "Ti", "guest": "Si", "share": 0.1, "nitrogen": 0}, "what": "one periodic stack of amorphous Ti₀.₉Si₀.₁O₂ and monolayer WSe₂, with two interfaces", "formula": "Ti37W12H8O86Se24Si4", "method": "A stack is periodic, with one perfect trigonal prismatic sheet of 12 formula units between the two faces of a film of the insulator. The film was melted and quenched alone by the learned potential PET-MAD, with every mass set to 25 u, and four hydrogens on each face, which extra anions balance (two H₂O in an oxide). Restraints kept it within 21 Å, the anions apart, and each hydrogen on an anion near its face. That potential, with D3's dispersion, laid the sheet on the film and set the stack's height. Then r²SCAN+rVV10 relaxed its atoms for up to about eight steps at Γ, and r²SCAN at one other k-point lined up the sheet and the film's middle by the potentials at their atoms. The insulator's edges are medians over 6 cells of the glass alone, which PET-MAD quenched and r²SCAN relaxed. They are from PBE0 with 1/ε∞ of exact exchange, in one snapshot of PET-MAD's zero-point and 300 K vibrations. The sheet is cut from the 2H crystal, as r²SCAN+rVV10 relaxes that. Its edges are the free sheet's in HSE06, each moved as spin–orbit coupling moves r²SCAN's. The code is our DFT code, but for the crystal, the spin–orbit shifts and the glass's ε∞, which are VASP's.", "check_against_measurements": {"summary": "This method failed its check, against 20 barriers for holes by photoemission on MoS₂ and WS₂ of one or more layers. A change of insulator was 1.31 eV off (root mean square), where 0.5 was allowed and predicting no change gives 1.28. The values were 1.0 eV off, and the worst, one each of TiO₂ and ZnO, 2.5 eV. Three changes of channel on silica were 0.95 eV off, against 0.57. Six conduction edges by internal photoemission were from 0.4 eV too low to 1.4 eV too high. These figures are from before hydrogen was tethered to the anions in the melt. The channel's gap, which the barrier for electrons subtracts, is unchecked, as are the density, the permittivity and the bonds.", "properties": {}}, "caveats": ["The barriers rest on the dipoles of the film's faces, which the potential and the assumed amount of hydrogen set, and the standard errors leave that out. The potential feels no long-range field, and nothing keeps a film unpolarised. So a stack's barriers are for the film's middle, between faces whose own can differ by 2 eV. An insulator that is grown on a sheet may meet it quite differently, and its screening of the sheet's gap isn't included.", "A stack has a gap if r²SCAN gives it over 0.3 eV at its one k-point. The others are averaged in, and the mean is unsound if they are the majority.", "By our own rule, a cell is partly crystallised if its cations' strongest Bragg peak is over half a perfect crystal's. Glassy ones have 0.15 to 0.4 of it, and some lie between.", "The hybrid's gaps of these glasses can miss those of real films by about 2 eV either way. Silica's is 9.9 eV against a measured 8.9 (Afanas'ev and Stesmans, 2000).", "The quick quench leaves defects in some films, such as molecules of water, or silicon with under four anions."], "this_stack": {"electron_barrier_ev": 0.209, "hole_barrier_ev": 3.029, "r2scan_gap_at_one_k_point_ev": 1.241}, "mean_of_all_stacks": {"electron_barrier_ev": -0.277, "hole_barrier_ev": 3.514, "percent_with_a_gap": 93.75}, "partly_crystallised": false, "strongest_bragg_peak_of_the_cations": 0.191, "closest_pair_across_without_hydrogen": {"atoms": "Se–O", "angstrom": 2.94}, "hydrogens_on_no_anion": 0, "oxygens_with_two_or_more_hydrogens": 1, "silicons_with_under_four_anions": 0, "quench_ps": 15.0, "structure_from_learned_potential": {"lattice_angstrom": [[11.424, 0.0, 0.0], [-5.712, 9.894, 0.0], [0.0, 0.0, 25.119]], "sites_fractional": [["W", 0.1397, 0.6725, 0.0632], ["Se", 0.8061, 0.3378, 0.9972], ["Se", 0.807, 0.3404, 0.1299], ["W", 0.3072, 0.0065, 0.0646], ["Se", 0.9734, 0.6728, 0.9967], ["Se", 0.9725, 0.6724, 0.129], ["W", 0.1408, 0.1733, 0.0641], ["Se", 0.8064, 0.84, 0.997], ["Se", 0.8051, 0.8389, 0.1287], ["W", 0.3067, 0.5063, 0.0634], ["Se", 0.9743, 0.1734, 0.9983], ["Se", 0.9728, 0.1725, 0.1298], ["W", 0.4715, 0.8381, 0.0643], ["Se", 0.1398, 0.5058, 0.997], ["Se", 0.1401, 0.5065, 0.1296], ["W", 0.4734, 0.3398, 0.0638], ["Se", 0.1414, 0.0063, 0.9983], ["Se", 0.1386, 0.0052, 0.13], ["W", 0.6389, 0.6726, 0.063], ["Se", 0.3066, 0.3391, 0.9974], ["Se", 0.307, 0.3403, 0.13], ["W", 0.806, 0.006, 0.0635], ["Se", 0.4724, 0.6735, 0.997], ["Se", 0.4732, 0.6719, 0.13], ["W", 0.6393, 0.1731, 0.0643], ["Se", 0.3072, 0.8411, 0.9977], ["Se", 0.3051, 0.838, 0.1304], ["W", 0.8065, 0.5055, 0.063], ["Se", 0.4728, 0.173, 0.9982], ["Se", 0.4736, 0.1739, 0.1306], ["W", 0.9725, 0.8389, 0.0632], ["Se", 0.6398, 0.5061, 0.9969], ["Se", 0.6409, 0.5071, 0.1294], ["W", 0.9733, 0.3399, 0.0637], ["Se", 0.6371, 0.0049, 0.999], ["Se", 0.6397, 0.0055, 0.1302], ["O", 0.6828, 0.7717, 0.7574], ["Ti", 0.1482, 0.1872, 0.4617], ["O", 0.2261, 0.7073, 0.7046], ["O", 0.2781, 0.8052, 0.544], ["O", 0.1806, 0.1645, 0.8177], ["O", 0.5414, 0.0631, 0.7018], ["O", 0.538, 0.4698, 0.776], ["O", 0.9647, 0.6273, 0.513], ["Ti", 0.4678, 0.7528, 0.5632], ["Ti", 0.6564, 0.0435, 0.8565], ["O", 0.2658, 0.0085, 0.7321], ["Ti", 0.694, 0.0342, 0.7194], ["Ti", 0.8592, 0.7832, 0.7656], ["O", 0.8868, 0.9313, 0.329], ["O", 0.1041, 0.0599, 0.6463], ["Ti", 0.035, 0.6054, 0.7361], ["O", 0.5453, 0.1763, 0.6037], ["O", 0.3228, 0.2144, 0.4482], ["O", 0.0378, 0.4189, 0.7306], ["O", 0.6644, 0.9765, 0.7906], ["Ti", 0.5798, 0.545, 0.5397], ["O", 0.3806, 0.8827, 0.7837], ["O", 0.1568, 0.762, 0.3992], ["O", 0.7976, 0.3413, 0.623], ["Ti", 0.7395, 0.3094, 0.4141], ["Ti", 0.6031, 0.9302, 0.451], ["O", 0.3777, 0.3213, 0.3511], ["Ti", 0.989, 0.5085, 0.4732], ["O", 0.5199, 0.0893, 0.8805], ["O", 0.9257, 0.4962, 0.7926], ["O", 0.4222, 0.5286, 0.4246], ["O", 0.3283, 0.0563, 0.3692], ["O", 0.2483, 0.9669, 0.8518], ["O", 0.5089, 0.5997, 0.6776], ["O", 0.535, 0.827, 0.7026], ["O", 0.5936, 0.4397, 0.5878], ["O", 0.7121, 0.9232, 0.5036], ["Ti", 0.5942, 0.3052, 0.5377], ["O", 0.2678, 0.0366, 0.572], ["Si", 0.9361, 0.8343, 0.3001], ["O", 0.9504, 0.9443, 0.7955], ["Ti", 0.9487, 0.3584, 0.5965], ["Ti", 0.4654, 0.3902, 0.4126], ["O", 0.5294, 0.4044, 0.4938], ["O", 0.6934, 0.9076, 0.3998], ["Si", 0.5744, 0.2344, 0.8464], ["Ti", 0.9482, 0.0481, 0.6608], ["Ti", 0.7403, 0.9818, 0.572], ["O", 0.4423, 0.9443, 0.4327], ["Ti", 0.2815, 0.8055, 0.4652], ["O", 0.879, 0.0726, 0.7297], ["O", 0.5714, 0.33, 0.6928], ["O", 0.2537, 0.4705, 0.68], ["O", 0.6309, 0.522, 0.3876], ["O", 0.9236, 0.8383, 0.2356], ["Ti", 0.8717, 0.2077, 0.4829], ["O", 0.086, 0.7893, 0.6284], ["O", 0.0004, 0.751, 0.741], ["O", 0.1258, 0.2378, 0.7274], ["Ti", 0.2764, 0.0846, 0.7988], ["O", 0.0912, 0.8882, 0.3174], ["O", 0.5143, 0.8627, 0.8661], ["O", 0.7438, 0.2797, 0.3441], ["Ti", 0.8799, 0.9505, 0.4007], ["O", 0.4793, 0.1282, 0.5098], ["O", 0.6225, 0.7638, 0.5953], ["Ti", 0.6262, 0.5367, 0.8371], ["O", 0.9893, 0.017, 0.897], ["O", 0.837, 0.6676, 0.5971], ["O", 0.9433, 0.1147, 0.4512], ["Ti", 0.5731, 0.4876, 0.7059], ["O", 0.6098, 0.3789, 0.8719], ["Ti", 0.1984, 0.7212, 0.6113], ["O", 0.3436, 0.9096, 0.6391], ["O", 0.7411, 0.6169, 0.7022], ["O", 0.2271, 0.7129, 0.8719], ["O", 0.7709, 0.2281, 0.7204], ["O", 0.7424, 0.6561, 0.5061], ["O", 0.0101, 0.2664, 0.644], ["O", 0.1314, 0.1504, 0.5305], ["O", 0.3894, 0.6414, 0.7723], ["Ti", 0.3187, 0.5408, 0.4726], ["O", 0.8252, 0.1651, 0.5578], ["Ti", 0.3567, 0.9273, 0.7125], ["O", 0.7965, 0.6573, 0.8206], ["O", 0.9054, 0.9935, 0.5894], ["O", 0.5579, 0.2641, 0.4141], ["Ti", 0.8047, 0.6269, 0.3895], ["O", 0.1882, 0.3618, 0.4652], ["Ti", 0.1619, 0.9383, 0.3847], ["O", 0.9608, 0.2417, 0.8156], ["Ti", 0.9219, 0.7103, 0.6604], ["O", 0.434, 0.7571, 0.4819], ["O", 0.1792, 0.6014, 0.4628], ["O", 0.7414, 0.3524, 0.5021], ["Si", 0.887, 0.7057, 0.5352], ["O", 0.922, 0.3426, 0.4307], ["O", 0.8479, 0.6786, 0.3201], ["O", 0.4188, 0.5625, 0.5359], ["O", 0.9304, 0.5559, 0.6809], ["Ti", 0.8813, 0.3255, 0.78], ["O", 0.5636, 0.6534, 0.8531], ["O", 0.9876, 0.3851, 0.5227], ["Ti", 0.0963, 0.0105, 0.5737], ["O", 0.0832, 0.0421, 0.4061], ["Ti", 0.4064, 0.1021, 0.4399], ["O", 0.4576, 0.198, 0.8027], ["O", 0.7894, 0.0667, 0.8984], ["O", 0.7026, 0.1303, 0.4496], ["O", 0.8753, 0.7967, 0.4192], ["O", 0.2342, 0.9415, 0.4611], ["O", 0.3558, 0.6916, 0.6199], ["Ti", 0.6601, 0.7767, 0.6758], ["O", 0.7122, 0.2339, 0.8258], ["Ti", 0.5445, 0.7628, 0.804], ["O", 0.5443, 0.9394, 0.5683], ["Ti", 0.407, 0.0106, 0.5754], ["O", 0.8657, 0.8538, 0.6827], ["O", 0.8611, 0.5121, 0.4166], ["Si", 0.1072, 0.3499, 0.6952], ["O", 0.7348, 0.9838, 0.6529], ["Ti", 0.0208, 0.1372, 0.7845], ["Ti", 0.645, 0.2405, 0.6663], ["Ti", 0.3523, 0.8843, 0.8527], ["O", 0.0832, 0.5387, 0.6053], ["Ti", 0.3632, 0.6456, 0.6986], ["O", 0.9965, 0.8634, 0.5309], ["H", 0.3421, 0.2257, 0.3443], ["H", 0.6658, 0.2525, 0.322], ["H", 0.0025, 0.909, 0.2182], ["H", 0.1437, 0.6966, 0.3724], ["H", 0.8703, 0.0552, 0.8966], ["H", 0.08, 0.085, 0.8863], ["H", 0.9637, 0.951, 0.8683], ["H", 0.2434, 0.6388, 0.8666]]}, "structure_after_r2scan": {"lattice_angstrom": [[11.424, 0.0, 0.0], [-5.712, 9.894, 0.0], [0.0, 0.0, 25.119]], "sites_fractional": [["W", 0.1273, 0.6999, 0.0588], ["Se", 0.7936, 0.3651, 0.9927], ["Se", 0.7942, 0.3673, 0.1261], ["W", 0.2952, 0.0333, 0.0599], ["Se", 0.9606, 0.6994, 0.9922], ["Se", 0.9607, 0.6986, 0.1255], ["W", 0.1279, 0.2003, 0.06], ["Se", 0.794, 0.8665, 0.9926], ["Se", 0.7932, 0.8658, 0.1257], ["W", 0.2944, 0.5329, 0.0594], ["Se", 0.9613, 0.2004, 0.9939], ["Se", 0.9605, 0.1997, 0.1263], ["W", 0.4595, 0.865, 0.0599], ["Se", 0.1272, 0.5322, 0.9929], ["Se", 0.1276, 0.5337, 0.1256], ["W", 0.4605, 0.3663, 0.0594], ["Se", 0.1285, 0.033, 0.9937], ["Se", 0.1268, 0.032, 0.1259], ["W", 0.6272, 0.7001, 0.0591], ["Se", 0.2939, 0.366, 0.9928], ["Se", 0.2946, 0.3669, 0.1262], ["W", 0.794, 0.0327, 0.0596], ["Se", 0.4603, 0.6997, 0.9927], ["Se", 0.4608, 0.6989, 0.1261], ["W", 0.6268, 0.2005, 0.06], ["Se", 0.2953, 0.8675, 0.9928], ["Se", 0.293, 0.8653, 0.1261], ["W", 0.7946, 0.5328, 0.0589], ["Se", 0.4605, 0.2, 0.9933], ["Se", 0.4606, 0.2005, 0.1265], ["W", 0.9597, 0.8648, 0.0594], ["Se", 0.6273, 0.5334, 0.9927], ["Se", 0.6282, 0.5336, 0.1255], ["W", 0.9602, 0.3663, 0.0597], ["Se", 0.6255, 0.0326, 0.9947], ["Se", 0.627, 0.0327, 0.1263], ["O", 0.6844, 0.766, 0.7611], ["Ti", 0.1539, 0.1774, 0.4639], ["O", 0.2291, 0.6965, 0.7048], ["O", 0.2774, 0.7939, 0.5448], ["O", 0.2012, 0.1784, 0.8077], ["O", 0.5439, 0.0595, 0.703], ["O", 0.5402, 0.4661, 0.7808], ["O", 0.9659, 0.6193, 0.5127], ["Ti", 0.4762, 0.7443, 0.5653], ["Ti", 0.6451, 0.0316, 0.8587], ["O", 0.271, 0.0075, 0.7267], ["Ti", 0.6952, 0.0262, 0.7217], ["Ti", 0.8587, 0.7709, 0.7671], ["O", 0.8938, 0.925, 0.3311], ["O", 0.1066, 0.0481, 0.6492], ["Ti", 0.0346, 0.5948, 0.7372], ["O", 0.5444, 0.1658, 0.6063], ["O", 0.3294, 0.2053, 0.4487], ["O", 0.0381, 0.4108, 0.7317], ["O", 0.6528, 0.9647, 0.7929], ["Ti", 0.5818, 0.5271, 0.5375], ["O", 0.375, 0.8813, 0.7844], ["O", 0.1633, 0.7517, 0.4007], ["O", 0.7932, 0.3343, 0.6198], ["Ti", 0.7463, 0.2972, 0.4136], ["Ti", 0.6085, 0.9185, 0.4537], ["O", 0.3939, 0.3111, 0.3504], ["Ti", 0.9912, 0.4982, 0.4739], ["O", 0.5105, 0.082, 0.8798], ["O", 0.9249, 0.4881, 0.7934], ["O", 0.428, 0.5144, 0.4275], ["O", 0.3338, 0.0443, 0.3709], ["O", 0.2449, 0.9709, 0.8496], ["O", 0.5138, 0.5926, 0.6803], ["O", 0.5383, 0.8218, 0.7016], ["O", 0.604, 0.429, 0.5864], ["O", 0.7117, 0.9098, 0.5079], ["Ti", 0.6095, 0.2958, 0.5399], ["O", 0.2683, 0.0231, 0.5734], ["Si", 0.9409, 0.8277, 0.3], ["O", 0.9652, 0.9357, 0.7923], ["Ti", 0.951, 0.3552, 0.5966], ["Ti", 0.4749, 0.3785, 0.4131], ["O", 0.5404, 0.388, 0.4931], ["O", 0.7006, 0.8939, 0.4036], ["Si", 0.5738, 0.228, 0.8461], ["Ti", 0.9547, 0.0441, 0.667], ["Ti", 0.749, 0.9776, 0.5759], ["O", 0.4477, 0.9341, 0.4357], ["Ti", 0.285, 0.7932, 0.4673], ["O", 0.8689, 0.0547, 0.7364], ["O", 0.5767, 0.329, 0.6935], ["O", 0.2565, 0.4579, 0.6845], ["O", 0.6392, 0.5163, 0.3897], ["O", 0.9285, 0.8376, 0.2363], ["Ti", 0.8776, 0.1985, 0.484], ["O", 0.0893, 0.7798, 0.6306], ["O", 0.0026, 0.741, 0.7414], ["O", 0.1029, 0.2109, 0.7234], ["Ti", 0.2843, 0.0839, 0.7936], ["O", 0.0933, 0.8766, 0.32], ["O", 0.5005, 0.8522, 0.8676], ["O", 0.7485, 0.2604, 0.3442], ["Ti", 0.8879, 0.9398, 0.4026], ["O", 0.4885, 0.1213, 0.5116], ["O", 0.6305, 0.762, 0.5999], ["Ti", 0.6298, 0.5328, 0.8422], ["O", 0.0072, 0.0665, 0.8771], ["O", 0.841, 0.6594, 0.5982], ["O", 0.9486, 0.1027, 0.4538], ["Ti", 0.5773, 0.4835, 0.7112], ["O", 0.609, 0.3709, 0.873], ["Ti", 0.2044, 0.7153, 0.6129], ["O", 0.3492, 0.8978, 0.6392], ["O", 0.7465, 0.612, 0.7068], ["O", 0.2121, 0.7103, 0.8696], ["O", 0.7737, 0.2231, 0.7211], ["O", 0.7446, 0.6489, 0.5069], ["O", 0.0107, 0.2639, 0.6433], ["O", 0.1399, 0.1455, 0.5332], ["O", 0.3953, 0.6391, 0.7737], ["Ti", 0.3244, 0.5295, 0.4746], ["O", 0.8271, 0.1571, 0.558], ["Ti", 0.3613, 0.9227, 0.7128], ["O", 0.7997, 0.6506, 0.8237], ["O", 0.913, 0.992, 0.5933], ["O", 0.5648, 0.2521, 0.4145], ["Ti", 0.8136, 0.6177, 0.3876], ["O", 0.1914, 0.3509, 0.4669], ["Ti", 0.1664, 0.9266, 0.3866], ["O", 0.9654, 0.2392, 0.8164], ["Ti", 0.9246, 0.7022, 0.6619], ["O", 0.4369, 0.7444, 0.4841], ["O", 0.1832, 0.5902, 0.4646], ["O", 0.7545, 0.343, 0.501], ["Si", 0.8893, 0.6983, 0.5362], ["O", 0.9292, 0.333, 0.4316], ["O", 0.8494, 0.6703, 0.3182], ["O", 0.4257, 0.5513, 0.5375], ["O", 0.928, 0.5444, 0.6822], ["Ti", 0.8814, 0.3167, 0.7816], ["O", 0.5659, 0.6483, 0.8583], ["O", 0.9952, 0.3777, 0.5237], ["Ti", 0.0991, 0.0027, 0.5763], ["O", 0.0899, 0.0322, 0.4083], ["Ti", 0.4113, 0.0906, 0.4413], ["O", 0.4657, 0.1956, 0.799], ["O", 0.7791, 0.0484, 0.8984], ["O", 0.7094, 0.1189, 0.4498], ["O", 0.8873, 0.7855, 0.4191], ["O", 0.2397, 0.9324, 0.4631], ["O", 0.3593, 0.6788, 0.6204], ["Ti", 0.6624, 0.7704, 0.6783], ["O", 0.711, 0.2236, 0.8274], ["Ti", 0.5451, 0.7547, 0.8093], ["O", 0.5438, 0.9285, 0.5695], ["Ti", 0.4125, 0.0034, 0.5762], ["O", 0.8661, 0.8461, 0.6842], ["O", 0.8671, 0.5, 0.4144], ["Si", 0.1052, 0.3403, 0.6961], ["O", 0.7422, 0.9863, 0.6549], ["Ti", 0.0223, 0.1248, 0.7909], ["Ti", 0.6495, 0.2368, 0.6677], ["Ti", 0.3425, 0.8808, 0.8537], ["O", 0.0843, 0.5316, 0.6074], ["Ti", 0.3634, 0.6367, 0.7005], ["O", 0.9973, 0.8567, 0.5324], ["H", 0.355, 0.2147, 0.344], ["H", 0.6702, 0.2219, 0.3215], ["H", 0.9692, 0.9275, 0.2216], ["H", 0.1506, 0.6866, 0.3737], ["H", 0.8702, 0.0614, 0.8932], ["H", 0.0974, 0.1271, 0.8911], ["H", 0.0064, 0.9807, 0.8718], ["H", 0.224, 0.6348, 0.8787]]}, "definitions": "The barrier for holes is the channel's valence edge less the insulator's, and that for electrons is the insulator's conduction edge less the channel's. By our own rule, the glass's valence edge passes over one filled level for every 20 anions, which in oxides usually puts it 0.2 to 0.7 eV under the highest, and with nitrogen can put it further. Its conduction edge passes over up to as many empty levels that are spread over fewer than ten atoms.", "run_times": ["r²SCAN and HSE06 on the channel in our DFT code, 2 runs (3 to 12 atoms): 24 to 45 s each on 16 vCPUs (AMD EPYC, Intel Xeon).", "melt, quench and vibrations of the glass with PET-MAD, 6 runs (108 atoms): 3,238 to 3,544 s each on 4 vCPUs (AMD EPYC).", "r²SCAN relaxation of the glass in our DFT code, 6 runs (108 atoms): 211 to 749 s each on 16 vCPUs (AMD EPYC, Intel Xeon).", "levels of the glass in our DFT code, once with HSE06 and twice with dielectric-dependent PBE0, 6 runs (108 atoms): 334 to 877 s each on 16 vCPUs (AMD EPYC, Intel Xeon).", "melt and quench of the film with PET-MAD, 16 runs (135 atoms): 866 to 2,298 s each on 4 vCPUs (AMD EPYC, Intel Xeon).", "relaxation of the sheet on the film with PET-MAD and D3, 16 runs (171 atoms): 312 to 675 s each on 4 vCPUs (AMD EPYC, Intel Xeon).", "r²SCAN+rVV10 relaxation of the stack in our DFT code, 16 runs (171 atoms): 94 to 310 s each on 16 vCPUs (AMD EPYC, Intel Xeon)."]}